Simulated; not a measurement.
{"property": "adsorption energy", "adsorbate": "InCl3", "adsorbate_name": "indium trichloride", "adsorbate_formula": "Cl3In", "surface": "bare cubic TaN(100), distorted", "series": ["Adsorption of the compounds MCl3 on bare cubic TaN(100), distorted, changing the central atom M"], "definition": "The energy of the slab with one adsorbate, less those of the relaxed clean slab and the free adsorbate, so that a negative one means binding. It has no zero-point, thermal or spin–orbit term.", "method": "Plane-wave PAW DFT, with a dipole correction and Gaussian smearing of 0.2 eV, extrapolated to none. r²SCAN+rVV10 relaxed the slabs at a cutoff of 570 eV with a Γ-centred 3×3 mesh. rev-vdW-DF2 and vdW-DF2 each relaxed the lowest structure and its references again, with no search of its own (so a looser form may be lower in it) and with the slab scaled to its own lattice, at 510 eV (570 for vdW-DF2). The free adsorbate is in a box, at Γ with 0.01 eV of smearing. The DFT code's cutoffs are the middle of a smooth edge, and its single points have its search for lower electronic states. The slab's runs have no spin.", "slab": "The slab was cut from the bulk crystal, with 3 atomic layers. The lowest is held at the bulk's places. The best arrangements from annealing with the learned potential PET-MAD-S were at most 0.01 eV lower in DFT. Its cell has 48 Ta and 48 N, and one adsorbate on one side, which is 0.65 per nm².", "search": "The learned potential PET-MAD with D3 and another learned potential proposed poses from 208 starts and 48 further moves. DFT took a few steps in 11 trials, and went on to relax 6. The search was for the whole molecule, and didn't look for its reactions, whose products may lie much lower. Starts were put in contact, so a barrier may lie between the gas and a structure here.", "known_errors": "Against 5 measured energies of small molecules on RuO₂, IrO₂ and TiN, r²SCAN+rVV10 failed our check. It missed them by 0.47 eV on average (41% of their mean), mostly binding too strongly. The other methods' errors in the energies were 31% in rev-vdW-DF2, 17% in vdW-DF2 and 36% in RPBE. None of those adsorbates had Cl or In. Against the RPA on its own structures, on Cu, Ru, Mo and TiN, r²SCAN+rVV10 bound molecules more strongly by 0.42 eV on average (44%, in 38 cases), and atoms and radicals by 0.45 eV (12%, in 17). rev-vdW-DF2 did so by 21% and 13%. In 70 random cases, two searches that were at least as thorough as this one differed by over 0.05 eV in five (by up to 1.2 eV, or about 50%), and in a sixth only one of them found a minimum with the molecule whole. So a lower structure is missed in a few per cent or more. In 25 cases, 1.3 to 2 times the area moved the energy by 0.02 eV on average (1%), and 0.19 at most. On ten metallic faces two more held layers moved CO's and O's energies by 0.06 eV on average (2%), and by 0.13 at most. ", "notes": ["Real cubic TaN has vacancies. This perfect, thin slab distorts, which lifts one top N in four and lowers the energy by about 0.17 eV for each top Ta. That pattern is this cell's, not a measured one, and an adsorbate can change it.", "The energies count from a single molecule, but its vapour can be largely dimers or larger clusters, from which it would bind less strongly.", "The energies here count from a higher, metastable form."], "doubts": ["Some of these results are doubtful; see the notes after them."], "adsorption_energy_eV": {"r²SCAN+rVV10": -5.33, "rev-vdW-DF2": -5.14, "vdW-DF2": null}, "why_null": {"vdW-DF2": "It didn't keep this form in that functional. It is split into ClIn (bonded to the surface's Ta) and 2 × Cl (bonded to the surface's Ta). Within the adsorbate 2 In–Cl bonds opened."}, "agreement": "The 2 functionals agree on the sign. They span 0.19 eV, or 4% of r²SCAN+rVV10's value.", "lower_product_from_another_start": {"about": "So in r²SCAN+rVV10 the whole adsorbate is at best metastable. The barrier to this wasn't calculated and may be high, and other products may lie lower.", "binding": "It is split into Cl2In (bonded to the surface's Ta) and Cl (bonded to the surface's Ta). Within the adsorbate 1 In–Cl bond opened.", "energy_from_the_same_zero_eV": {"r²SCAN+rVV10": -5.39, "rev-vdW-DF2": -5.09, "vdW-DF2": null}, "why_null": {"vdW-DF2": "It didn't keep this form in that functional. It is split into In (bonded to the surface's Ta) and 3 × Cl (bonded to the surface's Ta). Within the adsorbate 3 In–Cl bonds opened."}}, "in_r²SCAN+rVV10": {"geometry": {"about": "A bond here is a distance within 0.4 Å of the sum of two covalent radii, or 0.3 Å with H.", "binding": "3 of its Cl are each bonded to 1 Ta of the surface.", "bonds_to_the_surface": {"adsorbate Cl (which had bonds to 1 In) to surface Ta (which had 5 N among its neighbours)": {"ang": [2.48, 2.48, 2.49], "bond_index_ICOBI": [0.55, 0.55, 0.53]}}, "height_of_its_lowest_Cl_over_the_outermost_N_ang": 2.03, "its_most_changed_bonds_free_and_adsorbed_ang": {"In–Cl": [[2.298, 2.854], [2.298, 2.85], [2.298, 2.731]]}, "largest_move_in_the_slab_but_for_H_ang": {"N": 0.34}, "shortest_distance_to_its_periodic_images_ang": 8.75}, "parts_of_the_energy_eV": {"straining_the_slab": 0.64, "straining_the_adsorbate": 4.19, "joining_the_two_in_those_shapes": -10.16}, "rVV10's_term_within_the_whole_eV": -0.54, "bader_charges_e": {"net_on_the_adsorbate's_atoms": -1.36, "at_its_closest_bonds_before_and_after": {"adsorbate Cl (which had bonds to 1 In)": [-0.54, -0.7], "surface Ta (which had 5 N among its neighbours)": [1.82, 2.03]}}, "dipole_of_the_free_adsorbate_debye": 0.0, "work_function_clean_and_covered_eV": [3.35, 3.74], "d_band_centre_of_the_clean_site_from_the_fermi_level_eV": {"Ta": 0.56}, "vibrations": {"about": "Harmonic and unscaled. The slab is fixed but for atoms bonded to the adsorbate (unless 6.5 or more times as heavy as their partner), so some modes are partly the slab's. The zero-point change is with all of it fixed. The adsorbed list has only modes with over 12% of their kinetic energy on the adsorbate. Modes against the surface are rough, and those under 100 cm⁻¹ aren't listed.", "free_per_cm": [392, 392, 344], "adsorbed_per_cm": [280, 251, 248, 186, 160, 159, 152, 141, 136, 133, 126, 119, 107, 101], "change_of_zero_point_energy_on_adsorption_eV": 0.02}, "other_relaxed_structures": [{"binding": "2 of its Cl are each bonded to 1 Ta of the surface; 1 of its Cl is bonded to 2 Ta of the surface.", "closest_bonds": ["adsorbate Cl (which had bonds to 1 In) to surface Ta (which had 5 N among its neighbours), 2.49 Å", "adsorbate Cl (which had bonds to 1 In) to surface Ta (which had 5 N among its neighbours), 2.49 Å"], "energy_from_the_same_zero_eV": -5.19}], "structure": {"about": "In Å, from the slab's nearest atom, with z along the outward normal.", "cell_ang": [[12.409, 0.0, 0.0], [0.0, 12.409, 0.0], [0.0, 0.0, 26.0]], "adsorbate": ["In -1.16 1.85 3.97", "Cl -3.25 3.07 2.45", "Cl 0.22 -0.14 2.46", "Cl 0.38 3.52 2.45"], "nearest_atoms_of_the_slab": ["Ta 0.00 0.00 0.00", "Ta -2.95 3.16 -0.01", "Ta 0.03 3.30 -0.01", "N 1.67 4.79 -0.04", "N -1.58 -1.49 0.29", "N -4.57 1.61 0.02", "N 1.66 -1.49 -0.03", "N -1.56 4.80 0.24", "N -1.40 1.64 0.20", "N -4.61 4.76 -0.03", "N 1.66 1.64 -0.02", "Ta 0.00 6.26 -0.12", "Ta -0.01 -2.95 -0.12"]}}, "as_the_other_functionals_relaxed_it": {"rev-vdW-DF2": {"lattice_longer_by_percent": 0.4, "bond_from_its_Cl_to_Ta_ang": 2.47}}, "orbital_levels_from_the_vacuum_eV": {"about": "An empty level within 1.2 eV of the vacuum is left out.", "r²SCAN+rVV10": {"free_adsorbate": {"highest_filled": -8.33, "lowest_empty": -3.54}}}, "notes_on_the_results": {"doubts": ["It counts as whole, but has 3 In–Cl bonds stretched by over 18%, and so has gone part of the way to a reaction."]}, "runs_below": "They are those on the slab with its adsorbate, and any that ran out of memory. The references' had like inputs, and are left out with their warnings. The first steps were stopped after six on purpose, which the DFT code can call a failure.", "run_times": ["run in the DFT code that needed more memory, 20 runs: 126 to 702 s each on 8 vCPUs (AMD EPYC, Intel Xeon).", "relaxations with a learned potential, and not DFT (100 atoms): 22 s on one shared H100.", "search for poses with the learned potential PET-MAD-S 1.6.0 and D3 (100 atoms): 614 s on 16 vCPUs (Intel Xeon).", "r²SCAN+rVV10 first steps from several poses in the DFT code, 3 runs (100 atoms): 1,379 to 3,099 s each on 16 vCPUs (AMD EPYC, Intel Xeon).", "r²SCAN+rVV10 relaxation, 6 runs (100 atoms): 221 to 1,692 s each on 16 vCPUs (AMD EPYC, Intel Xeon).", "r²SCAN+rVV10 forces at displaced structures, for vibrations, in the DFT code (100 atoms): 12,937 s on 16 vCPUs (Intel Xeon).", "r²SCAN+rVV10 single point, 3 runs (100 atoms): 459 to 1,326 s each on 16 vCPUs (AMD EPYC, Intel Xeon).", "rev-vdW-DF2 relaxation, 2 runs (100 atoms): 604 to 1,601 s each on 16 vCPUs (Intel Xeon).", "rev-vdW-DF2 single point, 2 runs (100 atoms): 192 to 304 s each on 16 vCPUs (Intel Xeon).", "vdW-DF2 relaxation, 2 runs (100 atoms): 775 to 2,163 s each on 16 vCPUs (AMD EPYC, Intel Xeon).", "vdW-DF2 single point, 2 runs (100 atoms): 199 to 443 s each on 16 vCPUs (Intel Xeon)."]}